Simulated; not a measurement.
{"formula": "Ca2Mn12P7", "space_group": "P-6", "property": "relaxed structure and formation energy", "method": {"name": "r²SCAN", "program": "dft", "known_error": "On magnetic metals in our tests, it missed measured formation enthalpies by 0.08 eV per atom and volumes by 2% on average. Its competing phases and elements may have used any of our builds. Put on one zero, their energies agreed within 0.13 meV per atom in nine of ten, but about one magnetic run in fifty ended in another state."}, "notes": ["A learned potential took the relaxation's first steps, and DFT finished it. No distortion of lower symmetry was looked for, except any that an order of spins or orbitals brings, so the crystal may be unstable against one.", "The hull is built from a list of measured and predicted phases of these elements, in the same method. Most of those were relaxed by a learned potential and then loosely by DFT, which in a few left the potential's cell as it was.", "In our tests the cohesive energies of 22 transition metals missed by 0.4 eV per atom on average, and a compound carries its elements' errors in proportion.", "The states at the Fermi level are averaged over about 0.1 eV.", "A label such as Ca1 counts that element's sites, in the structure's order.", "Our list of phases has no other structure of this formula, so none was compared.", "r²SCAN can give a metal moments that are too large, or that the real one lacks, and can choose the wrong order.", "r²SCAN's large moments on Mn made several metals' volumes over 5% too large in our tests."], "structure": {"cell": {"a": 9.575, "c": 3.826}, "sites": [["Ca", "1a", 0, 0, 0], ["Ca", "1d", "1/3", "2/3", 0.5], ["Mn", "3j", 0.091, 0.3806, 0], ["Mn", "3j", 0.3872, 0.215, 0], ["Mn", "3k", 0.0524, 0.7654, 0.5], ["Mn", "3k", 0.5403, 0.1057, 0.5], ["P", "1e", "2/3", "1/3", 0], ["P", "3j", 0.0834, 0.6291, 0], ["P", "3k", 0.2531, 0.0439, 0.5]], "relaxed_in": "r²SCAN", "before_relaxation": {"source": "a guess, made by putting other elements into another crystal's structure, and relaxing or resizing it with learned potentials", "space_group": "P-6", "cell": {"a": 9.588, "c": 3.701}, "sites": [["Ca", "1a", 0, 0, 0], ["Ca", "1d", "1/3", "2/3", 0.5], ["Mn", "3j", 0.096, 0.3792, 0], ["Mn", "3j", 0.3891, 0.2155, 0], ["Mn", "3k", 0.056, 0.7677, 0.5], ["Mn", "3k", 0.5341, 0.1025, 0.5], ["P", "1e", "2/3", "1/3", 0], ["P", "3j", 0.0782, 0.6215, 0], ["P", "3k", 0.2528, 0.0466, 0.5]]}}, "values": {"formation_energy_eV_per_atom": -0.681, "energy_above_hull_meV_per_atom": 27, "cohesive_energy_eV_per_atom": 3.85, "band_gap_eV": 0.0, "states_at_fermi_level_per_eV_per_atom": 0.5, "unenhanced_sommerfeld_coefficient_mJ_per_K2_per_mol_of_atoms": 1.17, "density_g_per_cm3": 5.23, "volume_Å3_per_atom": 14.47, "magnetic_order": "ferrimagnetic", "kind_of_order_is_decided_in_this_method": true, "net_moment_μB_per_formula_unit": 2.08, "dimensions_of_bonding": 3, "is_polar": false, "nearest_neighbours_Å": {"Mn–P": 2.33, "Ca–P": 2.94}, "neighbours": {"Ca1 and Ca2": "6 P at 2.94 to 2.95 Å [CaP₆ trigonal prism]", "Mn1 and Mn3": "4 P at 2.38 to 2.43 Å and 5 Mn at 2.59 to 2.91 Å [MnP₄ tetrahedron, angles 104 to 113°]", "Mn2": "4 P (1 at 2.33, 1 at 2.37 and 2 at 2.43 Å) and 7 Mn at 2.59 to 2.90 Å [MnP₄ tetrahedron, angles 98 to 115°]", "Mn4": "5 P (1 at 2.51, 2 at 2.65 and 2 at 2.69 Å) and 7 Mn at 2.74 to 2.91 Å", "P1": "9 Mn (3 at 2.33 and 6 at 2.69 Å) [PMn₉ tricapped trigonal prism]", "P2": "7 Mn at 2.37 to 2.65 Å and 2 Ca at 2.94 Å", "P3": "7 Mn at 2.38 to 2.51 Å and 2 Ca at 2.95 Å"}, "shortest_distances_of_other_pairs_Å": {"Ca–Mn": 3.18, "Ca–Ca": 3.83}, "lowest_mixture_of_other_formulas": [{"formula": "CaMn2P2", "space_group": "P-3m1", "share_of_atoms": 0.476, "formation_energy_eV_per_atom": -0.989, "structure_is_from": "the Materials Project"}, {"formula": "Mn2P", "space_group": "Pnma", "share_of_atoms": 0.429, "formation_energy_eV_per_atom": -0.553, "structure_is_by_analogy": true}, {"formula": "Mn", "share_of_atoms": 0.095}], "energy_above_that_mixture_meV_per_atom": 27}, "notes_on_the_results": {"notes": ["Through its 6 P, each Ca shares faces with 2 Ca, edges with 12 Mn, and corners with 18 Mn. Through their 4 P, Mn1 and Mn3 each share edges with 3 Ca and 5 Mn, and corners with 2 Ca and 14 Mn (Mn–P–Mn 104 to 144°). Through its 4 P, Mn2 shares edges with 1 Ca and 7 Mn, and corners with 4 Ca and 12 Mn (Mn–P–Mn 104 to 144°). Through its 5 P, Mn4 shares edges with 1 Ca and 11 Mn, and corners with 4 Ca and 12 Mn (Mn–P–Mn 112 to 139°).", "The formation energy is relative to fcc Ca, antiferromagnetic δ-Mn (lower in r²SCAN than its usual form) and black P (measured enthalpies usually start from red P or else from white P, which lies higher).", "The Mn₂P in the mixture lies 18 meV per atom below a measured form, which is in space group P-62m (COD 1539073).", "The relaxed crystal is itself among the listed phases, one built by analogy with a form of Ca₂Co₁₂P₇."]}, "run_times": {"relaxation_and_ground_state": ["The learned potential PET-OMat, first guess at the structure, which DFT may not use (21 atoms): 8 s on 4 vCPUs (AMD EPYC).", "r²SCAN single point, 2 runs (21 atoms, spin-polarised): 36 s (54 k-points) and 41 s (63 k-points) on 4 vCPUs (AMD EPYC).", "r²SCAN single point, 101 runs (spin-polarised): from 12 s to 3.0 min (both of those: 21 atoms, 176 k-points, light settings) on 16 vCPUs, summing to 60 min.", "r²SCAN relaxation, 12 runs (spin-polarised): from 24 s (21 atoms, 176 k-points, 6 steps) to 3.6 min (42 atoms, 84 k-points, 7 steps) on 16 vCPUs (AMD EPYC), summing to 16 min.", "r²SCAN single point with band energies (21 atoms, 351 k-points, bands at 113 k-points, spin-polarised): 71 s on 16 vCPUs (AMD EPYC).", "Together these used 21 vCPU-hours."]}}